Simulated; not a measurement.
{"formula": "KCN4HO5", "space_group": "Cc", "property": "elastic stiffness", "method": {"name": "r²SCAN, from the stresses under strains of about 1% with the atoms relaxed, at 0 K", "program": "dft", "known_error": "In our tests of r²SCAN on semiconductors and insulators without moments, the bulk modulus was typically 6% from the measured one (167 crystals), and the shear modulus 4%, mostly too high (57)."}, "notes": ["The constants are the independent ones, in Voigt's notation, with x along a and y in the plane of a and b.", "The first three moduli are a polycrystal's, as Hill's means of Reuss's and Voigt's bounds, and they give the sound speeds and the Debye temperature. The hydrostatic bulk modulus is a single crystal's, in the limit of zero pressure. The minimum conductivity is Cahill's estimate of what vibrations alone would carry in the same solid fully disordered, at high temperature, and isn't the crystal's.", "Cahill's estimate counts every atom, as if the stiff vibrations within a molecule carried heat like the rest, so it may be far too high.", "An elastically stable crystal can still have unstable vibrations.", "The remaining notes are on the crystal's structure and ground state.", "The gap in r²SCAN is typically 20 to 30% too narrow, by our tests."], "caution": "Some of these results are doubtful; see the notes after them.", "structure": {"cell": {"a": 13.705, "b": 6.079, "c": 9.64, "beta": 133.41}, "sites": [["K", "4a", 0, 0.0496, 0], ["C", "4a", 0.2174, 0.2149, 0.9325], ["N", "4a", 0.1828, 0.4701, 0.2699], ["N", "4a", 0.2685, 0.3968, 0.919], ["N", "4a", 0.3263, 0.1106, 0.6434], ["N", "4a", 0.3312, 0.0913, 0.0862], ["H", "4a", 0.4238, 0.124, 0.136], ["O", "4a", 0.0635, 0.4861, 0.6292], ["O", "4a", 0.1021, 0.1576, 0.843], ["O", "4a", 0.2231, 0.1712, 0.599], ["O", "4a", 0.2334, 0.2933, 0.278], ["O", "4a", 0.4315, 0.2152, 0.7423]], "relaxed_in": "r²SCAN", "starting_structure": "a calculated one from the Materials Cloud three-dimensional crystals database, as copied in the data set Massive Atomic Diversity"}, "values": {"bulk_modulus_GPa": 18.1, "shear_modulus_GPa": 8.6, "young_modulus_GPa": 22.2, "poisson_ratio": 0.3, "elastically_stable": true, "elastic_constants_GPa": {"C11": 44.0, "C12": 11.0, "C13": 10.5, "C22": 34.4, "C23": 20.6, "C33": 20.0, "C44": 18.6, "C55": 9.1, "C66": 10.9, "C15": 8.6, "C25": -3.3, "C35": 1.6, "C46": 0.6}, "density_g_per_cm3": 2.14, "hydrostatic_bulk_modulus_GPa": 16.0, "bulk_modulus_bounds_GPa": [16.0, 20.3], "shear_modulus_bounds_GPa": [5.7, 11.5], "universal_anisotropy_index": 5.4, "bulk_over_shear_modulus": 2.12, "young_moduli_along_x_y_z_GPa": [29.9, 9.8, 6.2], "linear_compressibilities_along_x_y_z_per_TPa": [19.3, -15.3, 58.4], "longitudinal_sound_speed_km_per_s": 3.71, "transverse_sound_speed_km_per_s": 2.0, "mean_sound_speed_km_per_s": 2.23, "debye_temperature_K": 289, "minimum_lattice_thermal_conductivity_W_per_m_K": 0.81}, "ground_state": {"method": "r²SCAN", "program": "dft", "energy_above_hull_meV_per_atom": 408, "magnetic_order": "none"}, "notes_on_the_results": {"notes": ["The crystal is so anisotropic that its polycrystal's shear modulus, and what follows from that, is only a rough guide."]}, "run_times": {"this_property": ["r²SCAN relaxation in a fixed cell for the elastic constants, 9 runs (24 atoms, 60 k-points): from 18 s (6 steps) to 2.3 min (10 steps) on 16 vCPUs, summing to 6.0 min."]}}